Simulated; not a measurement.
{"step": "Mo((CH3)3CN)2(N(CH3)2)(NH3)* → Mo((CH3)3CN)2(HN(CH3)2)(NH2)*", "face": "β-Mo₂N(001)", "about": "Part of a network of reactions for the thermal atomic layer deposition of Mo2N on itself. The slab was cut from the crystal at rev-vdW-DF2's lattice (a = 4.244, c = 7.987 Å), and is 10.3 Å thick, with its lowest 67% of atoms held and Mo and N outermost. In rev-vdW-DF2 it had the lowest surface energy of 12 endings with the film's own formula, of 8 low-index faces that aren't polar, each in its smallest cell. In rev-vdW-DF2's tests of this slab with Cl, CO and an adatom, a finer k-mesh than the energies' moved an energy of adsorption by up to 0.03 eV (1.3%), a wider cell (where the site was the same) by 0.01 eV (0.4%), and more held layers by 0.01 eV (0.6%), where the percentages are of those energies' mean size. In rev-vdW-DF2 3.5% of the bulk crystal's phonon modes are imaginary, down to 125i cm⁻¹, so it may distort, though this slab didn't. By that functional's static energies this ending would take up more N wherever the film is stable, so a lone fragment here binds to a face that would probably be partly covered. Vibrations are taken on a rigid slab, so by the reduced mass the stretch of a bond to one of its N, other than H's, can be a quarter or more too low. The film is taken to be this form of the crystal, though it may grow in another, or be amorphous.", "method": "Plane-wave PAW DFT in our DFT code. rev-vdW-DF2 made the structures and vibrations, from starts that learned potentials proposed, and r²SCAN+rVV10, optB88-vdW and RPBE are single points on those structures. optB88-vdW is close kin to rev-vdW-DF2, so their agreement shows little, and RPBE has no dispersion, so it binds large fragments too weakly. A star marks what is adsorbed. Each fragment is alone in its cell on a clean face, where a film that grows is crowded and rough. Energies are electronic, with no zero-point energy unless they say so. The slab is Mo108N54, with its lowest 108 atoms held, in a cell of 1.62 nm² by 27.5 Å, with a dipole correction. Its k-mesh is 2×2 shifted for structures and 2×2 shifted for energies, which are extrapolated from a Gaussian smearing of 0.2 eV. Each energy had a search for lower electronic states. rev-vdW-DF2's also tested for a magnet, and the other methods have spin only where it found one. Reactants and products are each at their lowest found, and apart, from runs that aren't among those timed here.", "search": "The learned potential PET-MAD began 36 scans and 80 guesses with the bonds half made, and refined the lowest.", "known_errors": ["Against 9 binding energies of H, O and small molecules on Ru, Rh and Ir, derived from measurements, the mean absolute error was 0.33 eV (29% of the mean size) in rev-vdW-DF2, 0.49 (43%) in r²SCAN+rVV10, 0.33 (29%) in optB88-vdW and 0.29 (25%) in RPBE. In rev-vdW-DF2, all of them were too strong. RPBE's error is mostly that of NH₃ and two alkanes, which it binds too weakly or not at all. In rev-vdW-DF2, 7 differences between them of over 0.2 eV (0.61 on average) were 25% off, and 100% had the right sign. So rev-vdW-DF2 missed our pass mark (0.2 eV and 25%, with differences under 50% off and 85% right in sign). Trends between faces are barely tested. No measured case had a halogen, a precursor or a large ligand, or was on Mo or a compound.", "In all 26 whole reactions that were checked against tabulated enthalpies (of metal halides, carbonyls and RuO₄), all four methods put the way from the gaseous precursor to the film too far uphill, by a mean 1.6 to 1.9 eV a molecule (47% to 57% of the mean size). Their spread doesn't show this error, and how it's shared among the steps is unknown.", "A random 162 steps were searched again on PET-MAD alone, about three times as hard and from another seed. In rev-vdW-DF2 its top was over 0.1 eV lower (about 14% of a typical barrier) in 24, and that much higher in 11. Only 10 of the lower ones were converged saddles that lead to the products, and those were at most 0.5 eV lower.", "As a test of the program alone, VASP made r²SCAN+rVV10 single points on the same structures for 1099 steps of smaller fragments without spin. Its barriers differed from our DFT code's by a mean 0.004 eV (0.6% of their mean size), and by at most 0.03."], "outcome": "Its barrier is unknown, which doesn't show that the step is slow. The search with the potential found no path from these reactants to these products.", "reaction_energy_eV": {"rev-vdW-DF2": -0.12, "r²SCAN+rVV10": -0.13, "optB88-vdW": -0.12, "RPBE": -0.36, "range": "0.24 eV, 132% of their mean size (0.01 eV without RPBE)", "signs": "agree"}, "doubts": ["Some of these results are doubtful; see the notes after them."], "notes_on_the_results": {"doubts": ["Mo((CH3)3CN)2(N(CH3)2)(NH3)* had the program's warning on its electronic state: density in vacuum.", "Mo((CH3)3CN)2(HN(CH3)2)(NH2)* had the program's warning on its electronic state: density in vacuum."]}, "run_times": ["a search for a fragment's poses with the learned potential PET-MAD (204 atoms): 4,234 s on 16 vCPUs (Intel Xeon).", "a search for a step's saddles with the learned potential PET-MAD (204 atoms): 7,279 s on 16 vCPUs (AMD EPYC)."]}